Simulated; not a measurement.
{"formula": "Sr2PdSn3", "space_group": "Cm", "property": "Bader charges", "method": {"name": "r²SCAN, with Bader's analysis of the density", "program": "our DFT code", "known_error": "In our tests on over 100 crystals, our DFT code's and VASP's mean charges of an element differed by 0.01 e in the median, and by about 0.3 e at most, in perchlorates, where our DFT code's match a calculation with all the electrons."}, "notes": ["Sites are numbered by element in the order of the structure's list, and are given only where an element's atoms differ by 0.05 e or more.", "A Bader charge is not an oxidation state: in a salt it's usually smaller, and in an alloy it also counts how the atoms share the space.", "Our own script averages the atoms' charges, and gives any maximum of the density on a bond between two like atoms of a non-metal or metalloid to those atoms.", "Electrons between the atoms, as in an electride, count as an atom's unless the density has a maximum there.", "The values leave out spin–orbit coupling."], "values": {"mean_charges_e": {"Sr": 1.34, "Pd": -1.02, "Sn": -0.55}, "charges_of_unlike_sites_e": {"Sn1": -0.6, "Sn2": -0.62, "Sn3": -0.45}, "mean_basin_volumes_Å3": {"Sr": 20.5, "Pd": 27.7, "Sn": 32.5}}, "structure": {"cell": {"a": 11.389, "b": 5.006, "c": 8.062, "beta": 133.72}, "sites": [["Sr", "2a", 0, 0, 0], ["Sr", "2a", 0.1056, 0, 0.6013], ["Pd", "2a", 0.3728, 0, 0.554], ["Sn", "2a", 0.3855, 0, 0.2163], ["Sn", "2a", 0.6814, 0, 0.9692], ["Sn", "2a", 0.7243, 0, 0.4016]], "relaxed_in": "r²SCAN", "starting_structure": "a calculated one from the Alexandria database"}, "ground_state": {"method": "r²SCAN", "program": "our DFT code", "energy_above_hull_meV_per_atom": 63, "magnetic_order": "none"}, "run_times": {"this_property": ["Our DFT code, r²SCAN single point with Bader charges (6 atoms, 560 k-points): 38 s on 4 vCPUs (AMD EPYC)."]}}